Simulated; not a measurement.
{"formula": "NaMgNiAtO6", "space_group": "P312", "property": "altermagnetism and spin splitting", "method": {"name": "r²SCAN+U (U = 2.4 eV on Ni)", "program": "dft", "known_error": "Its classing of a given order agreed with a second analysis for all 137 antiferromagnets in our tests, so it is as sure as the calculated order and structure."}, "notes": ["These values belong to the calculated collinear order, which may well not be the real one, and another order would have others.", "The values leave out spin–orbit coupling.", "The remaining notes are on the crystal's structure and ground state.", "Nearly all the compounds of At from which the hull is built are copies of like elements' compounds, so a missing competing phase is likelier than usual.", "Spin–orbit coupling, left out unless a result names it, is strong in At. In our r²SCAN tests it raised four astatides' formation energies by 0.2 eV per At atom, lowered KAtF₄'s by as much, and narrowed the astatides' gaps by up to 0.9 eV.", "In our tests on oxides of divalent Mn or Ni, the gap in r²SCAN with a U was mostly too narrow, by up to 1.8 eV.", "r²SCAN+U can choose the wrong magnetic order, or give one to a crystal that really has none."], "values": {"is_altermagnet": false, "largest_spin_moment_within_a_sphere_μB": 1.7}, "structure": {"cell": {"a": 5.286, "c": 5.807}, "sites": [["Na", "1a", 0, 0, 0], ["Mg", "1b", 0, 0, 0.5], ["Ni", "1d", "1/3", "2/3", 0.5], ["At", "1f", "2/3", "1/3", 0.5], ["O", "6l", 0.3429, 0.0115, 0.6828]], "relaxed_in": "r²SCAN+U (U = 2.4 eV on Ni)", "starting_structure": "a guess, made by putting other elements into another crystal's structure, with its cell estimated from like compounds, by learned potentials and a fit to DFT's volumes"}, "ground_state": {"method": "r²SCAN+U", "program": "dft", "energy_above_hull_meV_per_atom": 108, "magnetic_order": "antiferromagnetic"}, "notes_on_the_results": {"notes": ["In the calculated order, spins are opposed in 2/3 of the Ni–Ni pairs at 5.29 Å and in all at 5.81 Å. The real crystal's pattern can be another.", "It isn't an altermagnet, since a translation takes one spin's atoms to the other's, which makes the two spins' bands the same at every k-point. None of the orders that were searched is one."]}}